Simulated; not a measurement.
{"formula": "TiPd2Pt3", "space_group": "Cmmm", "property": "optical response and colour of a metal", "method": {"name": "r²SCAN", "program": "dft", "known_error": "In our tests on 21 metals, its reflectance near 633 nm missed the measured one by 4 percentage points in the median, but by 19 to 28 in copper, TiN and AuAl₂, and in an earlier test by 38 in VN."}, "notes": ["The spectrum is that of independent particles, without local fields or spin–orbit coupling. The free electrons' damping isn't calculated, but taken as 0.1 eV. The transitions between bands are smeared by 0.1 eV, and their lifetimes, which would smooth peaks and dips, are left out.", "A reflectance is a flat surface's at normal incidence, and the colour is that of its mirror reflection in daylight. They and ε are means over polarisations. The film is free-standing and has that mean ε, and the sunlight is AM1.5G. The sphere is far smaller than the wavelength, and a value for a range is a mean over photon energy. The dip is the lowest clear local minimum from 390 to 750 nm, and its place is only rough.", "The lowest plasmon is taken as the first energy at which ε₁ rises through zero with an ε₂ under 2, or under 5 if that zero is sharp. The strongest peak of energy loss can lie far higher. Over 8 eV ε₁ often grazes zero, so the plasmon can be many eV wide, and another zero could have counted. Its energy hasn't been tested against measurement."], "structure": {"cell": {"a": 3.901, "b": 11.664, "c": 3.955}, "sites": [["Ti", "2a", 0, 0, 0], ["Pd", "4i", 0, 0.3387, 0], ["Pt", "2c", 0.5, 0, 0.5], ["Pt", "4j", 0, 0.164, 0.5]], "relaxed_in": "r²SCAN", "starting_structure": "a guess, made by putting other elements into another crystal's structure, and relaxing or resizing it with learned potentials"}, "values": {"unscreened_plasma_energy_of_free_electrons_eV": 4.86, "least_unscreened_plasma_energy_over_polarisations_eV": 4.39, "polarisation_of_plasmon_and_onset": "along a", "lowest_plasmon_eV": 21.84, "interband_onset_eV": null, "reflectance_percent": {"450 nm": 66, "550 nm": 66, "633 nm": 65, "650 nm": 64}, "permittivity_at_633_nm": {"ε1": 0.95, "ε2": 44}, "dip_in_reflectance": {"wavelength_nm": 720, "reflectance_percent": 60}, "interband_ε2": {"0.5 eV": 82, "0.75 eV": 50, "1 eV": 40, "1.25 eV": 39, "1.5 eV": 38, "2 eV": 44, "3 eV": 22, "5 eV": 5.5}, "colour_CIELAB": {"L*": 85, "a*": 1, "b*": 0, "C*": 1}, "sunlight_absorbed_by_an_opaque_piece_percent": 34, "daylight_through_a_10_nm_film_percent": 11, "width_of_hyperbolic_range_eV": 0.0, "absorption_of_a_small_sphere_in_water_um2_per_um3": {"400 to 700 nm": 8.6, "700 to 1350 nm": 3.6}, "mean_interband_ε2_from_800_to_2500_nm": 46}, "ground_state": {"method": "r²SCAN", "program": "dft", "energy_above_hull_meV_per_atom": 0, "magnetic_order": "none"}, "notes_on_the_results": {"notes": ["The free electrons' plasma energy is 4.86 eV (5.4 along a, 4.4 along b and 4.7 along c). The plasmon is given for light polarised along a, where the crystal conducts best. That polarisation's ε₁ first rises through zero at 1.18 eV, but with an ε₂ of 42 that is too damped to count as a plasmon. The lowest zero that is sharp, or has little loss, is the plasmon at 21.84 eV.", "For light polarised along a, the ε₂ of the transitions between bands is already over 1 at 0.3 eV, the lowest energy that is looked at, so no onset is given. A clear window, in which it stays under 1 just above the plasmon, is looked for only where the plasmon lies under 5 eV.", "At 633 nm, by axis, ε is −1.0 + 39i along a, 2.4 + 52i along b and 1.5 + 41i along c. Depending on the polarisation, it reflects 64% along a, 67% along b and 64% along c, a contrast of 3 points.", "The absorption of a small sphere of it in water has no strong, clear peak between 0.5 and 5 eV, but rises to 95 μm² per μm³ by 5 eV. The sphere's plasmon needs ε₁ near −3.5 and a small ε₂.", "From 1.34 eV to 1.71 eV, ε₁ is negative for one polarisation and positive for another, and that is the widest of several such stretches. But to count as hyperbolic it has to be larger in size than ε₂ in both, and no such range is 0.05 eV wide. Within that stretch it comes nearest at 1.60 eV, where ε is −5.0 + 36i along a, 13 + 40i along b and 1.3 + 33i along c."]}, "run_times": {"this_property": ["r²SCAN single point with independent-particle optics (6 atoms, 648 k-points, 58 empty bands, k·p interpolation between the k-points): 27 min on 4 vCPUs (AMD EPYC)."]}}